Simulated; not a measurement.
{"property": "adsorption energy", "adsorbate": "NiCp2", "adsorbate_name": "bis(cyclopentadienyl)nickel", "adsorbate_formula": "C10H10Ni", "surface": "bare TiN(100)", "series": ["Adsorption of the compounds MCp2 on bare TiN(100), changing the central atom M", "Adsorption of NiCp2 on the metals, nitrides and oxides that meet in selective deposition, changing the surface"], "definition": "The energy of the slab with one adsorbate, less those of the relaxed clean slab and the free adsorbate, so that a negative one means binding. It has no zero-point, thermal or spin–orbit term.", "method": "Plane-wave PAW DFT, with a dipole correction and Gaussian smearing of 0.2 eV, extrapolated to none. r²SCAN+rVV10 relaxed the slabs at a cutoff of 570 eV with a shifted 2×2 mesh, and their energies are single points with a Γ-centred 3×3 mesh. rev-vdW-DF2 and vdW-DF2 each relaxed the lowest structure and its references again, with no search of its own (so a looser form may be lower in it) and with the slab scaled to its own lattice, at 510 eV (570 for vdW-DF2). The free adsorbate is in a box, at Γ with 0.01 eV of smearing, relaxed from a conformer that the learned potential OrbMol chose. The DFT code's cutoffs are the middle of a smooth edge, and its single points have its search for lower electronic states. The slab's runs have no spin, and that with the adsorbate was tested for a magnetic state.", "slab": "The slab was cut from the bulk crystal, with 4 atomic layers. The lowest 2 are held at the bulk's places. Its cell has 52 Ti and 52 N, and one adsorbate on one side, which is 0.86 per nm².", "search": "The learned potential PET-MAD with D3 and another learned potential proposed poses from 240 starts and 48 further moves. DFT took a few steps in 14 trials, and went on to relax 5. The search was for the whole molecule, and didn't look for its reactions, whose products may lie much lower. A further search with PET-MAD, from 80 more starts, let the molecule's ligands slip on its metal, and DFT's trials include its best whole poses. Starts were put in contact, so a barrier may lie between the gas and a structure here.", "known_errors": "Against 5 measured energies of small molecules on RuO₂, IrO₂ and TiN, r²SCAN+rVV10 failed our check. It missed them by 0.47 eV on average (41% of their mean), mostly binding too strongly. The other methods' errors in the energies were 31% in rev-vdW-DF2, 17% in vdW-DF2 and 36% in RPBE. None of those adsorbates had Ni. Against the RPA on its own structures, on Cu, Ru, Mo and TiN, r²SCAN+rVV10 bound molecules more strongly by 0.42 eV on average (44%, in 38 cases), and atoms and radicals by 0.45 eV (12%, in 17). rev-vdW-DF2 did so by 21% and 13%. In 70 random cases, two searches that were at least as thorough as this one differed by over 0.05 eV in five (by up to 1.2 eV, or about 50%), and in a sixth only one of them found a minimum with the molecule whole. So a lower structure is missed in a few per cent or more. In 25 cases, 1.3 to 2 times the area moved the energy by 0.02 eV on average (1%), and 0.19 at most. On ten metallic faces two more held layers moved CO's and O's energies by 0.06 eV on average (2%), and by 0.13 at most. ", "notes": ["A ligand has slipped or loosened, so that 2 of the molecule's 10 Ni–C bonds are still near a normal length."], "doubts": ["Some of these results are doubtful; see the notes after them."], "adsorption_energy_eV": {"r²SCAN+rVV10": -1.95, "rev-vdW-DF2": -2.05, "vdW-DF2": null}, "why_null": {"vdW-DF2": "It didn't keep this form in that functional. It is split into C5H5Ni (bonded to the surface's N and Ti) and C5H5 (bonded to the surface's Ti). Within the adsorbate 9 Ni–C bonds opened."}, "agreement": "The 2 functionals agree on the sign. They span 0.10 eV, or 5% of r²SCAN+rVV10's value.", "lower_product_from_another_start": {"about": "So in r²SCAN+rVV10 the whole adsorbate is at best metastable. The barrier to this wasn't calculated and may be high, and other products may lie lower.", "binding": "It is split into C5H5Ni (bonded to the surface's N) and C5H5 (bonded to the surface's Ti). Within the adsorbate 5 Ni–C bonds opened.", "energy_from_the_same_zero_eV": {"r²SCAN+rVV10": -2.32, "rev-vdW-DF2": -2.35, "vdW-DF2": -2.04}}, "in_r²SCAN+rVV10": {"geometry": {"about": "A bond here is a distance within 0.4 Å of the sum of two covalent radii, or 0.3 Å with H.", "binding": "Its Ni is bonded to 1 N and 1 Ti of the surface; 3 of its C are each bonded to 1 Ti of the surface. Within the adsorbate 7 Ni–C bonds opened.", "bonds_to_the_surface": {"adsorbate Ni (which had bonds to 10 C) to surface Ti (which had 5 N among its neighbours)": {"ang": [2.48], "bond_index_ICOBI": [0.36]}, "adsorbate Ni (which had bonds to 10 C) to surface N (which had bonds to 5 Ti)": {"ang": [1.84], "bond_index_ICOBI": [0.37]}, "adsorbate C (which had bonds to 2 C, 1 H and 1 Ni) to surface Ti (which had 5 N among its neighbours)": {"ang": [2.52, 2.59, 2.74], "bond_index_ICOBI": [0.19, 0.19, 0.11]}}, "height_of_its_lowest_Ni_over_the_outermost_N_and_Ti_ang": 1.78, "its_most_changed_bonds_free_and_adsorbed_ang": {"Ni–C": [[2.168, 4.188], [2.168, 4.101], [2.168, 3.752], [2.168, 3.564]], "C–C": [[1.421, 1.391], [1.421, 1.398], [1.421, 1.435], [1.421, 1.407]], "C–H": [[1.079, 1.1], [1.079, 1.091], [1.079, 1.091], [1.079, 1.087]]}, "largest_move_in_the_slab_but_for_H_ang": {"Ti": 0.16}, "shortest_distance_to_its_periodic_images_ang": 2.65}, "parts_of_the_energy_eV": {"straining_the_slab": 0.79, "straining_the_adsorbate": 4.13, "between_its_periodic_images_without_the_slab": -0.03, "joining_the_two_in_those_shapes": -6.84}, "rVV10's_term_within_the_whole_eV": -0.92, "bader_charges_e": {"net_on_the_adsorbate's_atoms": -0.94, "at_its_closest_bonds_before_and_after": {"adsorbate Ni (which had bonds to 10 C)": [0.83, 0.23], "surface N (which had bonds to 5 Ti)": [-1.78, -1.72], "adsorbate C (which had bonds to 2 C, 1 H and 1 Ni)": [-0.12, -0.2], "surface Ti (which had 5 N among its neighbours)": [1.84, 1.83]}}, "dipole_of_the_free_adsorbate_debye": 0.0, "work_function_clean_and_covered_eV": [2.78, 3.51], "d_band_centre_of_the_clean_site_from_the_fermi_level_eV": {"Ti": 0.83}, "moments_muB": {"free_adsorbate": 2.0, "clean_slab": 0.0, "slab_with_the_adsorbate": 0.0, "of_which_on_the_adsorbate_by_hirshfeld": 0.0}, "other_relaxed_structures": [{"binding": "Its C is near enough to the surface's Ti for a long or partial bond.", "closest_bonds": ["adsorbate C (which had bonds to 2 C, 1 H and 1 Ni) to surface Ti (which had 5 N among its neighbours), 2.89 Å"], "moment_muB": 1.6, "energy_from_the_same_zero_eV": -0.91}], "structure": {"about": "In Å, from the slab's nearest atom, with z along the outward normal.", "cell_ang": [[10.77, 0.0, 0.0], [0.0, 10.77, 0.0], [0.0, 0.0, 27.0]], "adsorbate": ["Ni -0.50 -0.14 1.76", "C -3.08 0.97 2.84", "C -1.68 1.30 2.86", "C -1.59 2.71 2.65", "C -2.89 3.23 2.46", "C -3.80 2.14 2.60", "H -3.50 -0.01 3.00", "H -0.93 0.76 3.44", "H -0.68 3.29 2.76", "H -3.15 4.28 2.51", "H -4.88 2.22 2.61", "C -1.84 -3.16 3.10", "C -1.46 -1.87 3.48", "C -0.09 -1.68 3.12", "C 0.36 -2.91 2.53", "C -0.73 -3.81 2.53", "H -2.83 -3.59 3.24", "H -2.07 -1.16 4.02", "H 0.60 -0.99 3.61", "H 1.40 -3.18 2.41", "H -0.68 -4.87 2.29"], "nearest_atoms_of_the_slab": ["N 0.00 0.00 0.00", "Ti -1.26 -4.55 -0.05", "Ti -2.17 -0.43 -0.05", "Ti -2.91 3.71 -0.01", "Ti 0.38 -2.11 0.06", "N 0.84 -4.17 -0.04", "N -5.01 3.32 0.01", "Ti -4.57 1.26 -0.05", "Ti -0.47 2.08 -0.01", "N -0.83 -6.62 0.03", "N -3.34 5.80 0.06", "Ti 2.88 -3.74 -0.11", "N 2.47 -1.67 0.06", "N -2.52 1.65 -0.08", "N -1.70 -2.49 -0.03", "N -4.17 -0.84 0.05", "Ti 2.09 0.42 -0.08", "Ti 1.23 -6.23 -0.11", "N -6.64 0.83 0.07", "Ti -3.75 -2.91 -0.09", "Ti -7.07 2.90 -0.10", "Ti -5.40 5.38 -0.10", "N 1.64 2.48 0.06", "Ti -0.03 -0.02 -2.07"]}}, "as_the_other_functionals_relaxed_it": {"rev-vdW-DF2": {"lattice_longer_by_percent": 0.1, "bond_from_its_Ni_to_Ti_ang": 2.5}}, "orbital_levels_from_the_vacuum_eV": {"about": "An empty level within 1.2 eV of the vacuum is left out.", "r²SCAN+rVV10": {"free_adsorbate": {"highest_filled": -4.05, "lowest_empty": -2.15}}}, "notes_on_the_results": {"doubts": ["It counts as whole, but has 8 Ni–C bonds stretched by over 18%, and so has gone part of the way to a reaction."]}, "runs_below": "They are those on the slab with its adsorbate, and any that ran out of memory. The references' had like inputs, and are left out with their warnings. The first steps were stopped after six on purpose, which the DFT code can call a failure.", "run_times": ["relaxations with a learned potential, and not DFT (125 atoms): 44 s on one shared H100.", "search for poses with the learned potential PET-MAD-S 1.6.0 and D3, 2 runs (125 atoms): 928 to 1,730 s each on 16 vCPUs (AMD EPYC).", "run in the DFT code that needed more memory, 10 runs: 141 to 511 s each on 8 vCPUs (AMD EPYC, Intel Xeon).", "r²SCAN+rVV10 first steps from several poses in the DFT code, 4 runs (125 atoms): 899 to 2,179 s each on 16 vCPUs (AMD EPYC, Intel Xeon).", "r²SCAN+rVV10 relaxation, 5 runs (125 atoms): 163 to 3,243 s each on 16 vCPUs (AMD EPYC, Intel Xeon).", "r²SCAN+rVV10 single point, 3 runs (125 atoms): 439 to 1,270 s each on 16 vCPUs (AMD EPYC, Intel Xeon).", "rev-vdW-DF2 relaxation, 2 runs (125 atoms): 457 to 791 s each on 8 vCPUs (AMD EPYC).", "rev-vdW-DF2 single point, 2 runs (125 atoms): 59 to 71 s each on 16 vCPUs (AMD EPYC).", "vdW-DF2 relaxation, 2 runs (125 atoms): 1,465 to 1,513 s each on 8 vCPUs (AMD EPYC, Intel Xeon).", "vdW-DF2 single point, 2 runs (125 atoms): 98 to 117 s each on 16 vCPUs (AMD EPYC, Intel Xeon)."]}